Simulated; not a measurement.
{"formula": "Zn3BeSe4", "space_group": "I-42m", "property": "point defect", "of": {"defect": "interstitial Zn"}, "method": {"name": "HSE06 supercell at one k-point, with the atoms held where r²SCAN left them after a search in PBEsol, and corrected for its size", "program": "VASP 6.6.1, with our DFT code for the band gap and the permittivities, and pydefect 0.10.1 for the correction"}, "notes": ["Charges from +2 to −4 were calculated, in a supercell of 48 atoms whose images lie 10.4 Å apart. There, at one mean-value k-point, away from Γ, VASP relaxed 15 defect structures with PBEsol, and then, with r²SCAN, the best at each charge that the defect held. A relaxation stops, often at its first step in the second functional, once it is predicted to gain under 4 meV more in the first or 8 meV in the second, and that gain is counted. One that runs out of steps may have up to 50 meV left. The size correction (after Kumagai and Oba) uses a static permittivity of 9.0 to 9.1 by axis.", "Each charge's spin was chosen at a k-point that splits degenerate levels, and in PBEsol unless another came close there, so a higher one may be the true one. Only its likeliest places were calculated, so a lower one may have been missed. Only the nearest neighbours are listed, so longer bonds may be left out.", "The remaining notes are on the crystal's structure and ground state.", "The gap in r²SCAN is typically 20 to 30% too narrow, by our tests."], "caution": "Some of these results are doubtful; see the notes after them.", "structure": {"cell": {"a": 5.542, "c": 11.049}, "sites": [["Zn", "2a", 0, 0, 0], ["Zn", "4d", 0, 0.5, 0.25], ["Be", "2b", 0, 0, 0.5], ["Se", "8i", 0.2342, 0.2342, 0.3815]], "relaxed_in": "r²SCAN", "starting_structure": "a calculated one from the Alexandria database"}, "values": {"host_band_gap_eV": 2.98, "stable_charges": [2, 1, 0], "transition_levels": [{"charges": "+2/+1", "above_valence_band_eV": 2.1, "below_conduction_band_eV": 0.88}, {"charges": "+1/0", "above_valence_band_eV": 2.16, "below_conduction_band_eV": 0.81}]}, "ground_state": {"method": "r²SCAN", "program": "our DFT code", "energy_above_hull_meV_per_atom": 10, "magnetic_order": "none"}, "notes_on_the_results": {"notes": ["VASP then ran HSE06 on five of the defect's structures and on the perfect cell, with the atoms held. Those are the states that were stable in r²SCAN or might become so, and the hybrid hasn't tested any other charge. The valence-band top is the perfect cell's highest level, moved by r²SCAN's step from its k-point to the true top, and the gap of 3.0 eV is HSE06's by our DFT code.", "As the Fermi level rises through the gap, the defect's charge goes from +2 to +1, then 0. (+2/+1) lies 2.10 eV above the valence-band top and 0.88 eV below the conduction-band bottom. (+1/0) lies 2.16 eV above the valence-band top and 0.81 eV below the conduction-band bottom. No negative state was found to be stable in the gap (though the crossing (0/−1) lies only 0.28 eV inside the conduction band).", "Counting from the valence-band top, the study from r²SCAN's energies, in the same gap, has (+2/+1) at 2.01 eV; (+1/0) at 2.07 eV.", "At a charge of +2, it has 4 Se at 2.42 Å, 2 Be at 2.86 Å and 4 Zn at 2.92 Å. At a charge of +1, with one unpaired electron and 35% of the atoms' spin on one Zn, it has 4 Se at 2.53 to 2.60 Å, 5 Zn at 2.62 to 2.87 Å and 1 Be at 3.01 Å. At a charge of 0, it has 5 Zn at 2.44 to 2.80 Å and 4 Se at 2.60 to 2.78 Å.", "The charge +1 is stable by only 0.03 eV, which is within this method's error, so it may not be stable at all. HSE06 often makes so wide a gap too narrow, by a few tenths of an eV or, in the widest, by over 2 eV, so levels may lie further from one edge or both than is given, and one just inside the true gap may be missed."], "on_the_method": {"known_error": "This sort of defect wasn't checked systematically, but donors' levels deeper than 0.1 eV were 0.3 eV from measured ones on average, and anion vacancies' 0.5 eV."}}, "run_times": {"this_property": ["Our DFT code, r²SCAN single point (8 atoms, 75 k-points): 7 s on 4 vCPUs (AMD EPYC).", "Our DFT code, HSE06 single point (8 atoms, 75 k-points): 23 s on 16 vCPUs (AMD EPYC).", "Our DFT code, r²SCAN single point with band energies (8 atoms, 147 k-points, bands at 4 k-points): 8 s on 4 vCPUs (AMD EPYC).", "Our DFT code, r²SCAN DFPT Γ-point phonons, permittivity and Born charges with their ground state (8 atoms, 5×5×5 k-mesh, further k-points of its own for the field's response): 26 s on 16 vCPUs (AMD EPYC).", "pydefect, finite-size charge corrections, 23 runs: 1 to 3 s each on 4 vCPUs (AMD EPYC), summing to 50 s.", "Its runs, timed or not, include those on the perfect crystal, and the semilocal search for the defect's structures."]}}